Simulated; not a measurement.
{"formula": "MnCrTeO6", "space_group": "C2/c", "property": "band gap and magnetic moments under pressure", "method": {"name": "r²SCAN+U (U = 1.7 eV on Mn and 1 eV on Cr), from cells of slightly less and more volume with the shape and atoms relaxed, at 0 K", "program": "dft", "known_error": "In our tests of r²SCAN on nine mostly stiff crystals without moments, the gap's dE/d ln V was on average 1.0 eV from the measured one and its dE/dP 7 meV per GPa, though a soft crystal's error per GPa can be many times that, and those tests say nothing of a magnet's slopes."}, "notes": ["The slopes leave out spin–orbit coupling, which can change them.", "The remaining notes are on the crystal's structure and ground state.", "In our tests on oxides, the gap in r²SCAN with a U missed measured ones by 0.5 eV on average, and was about as often too wide as too narrow.", "r²SCAN+U can choose the wrong magnetic order, or give one to a crystal that really has none.", "With a U, an order of the d orbitals can distort a crystal far more than it really does."], "caution": "Some of these results are doubtful; see the notes after them.", "structure": {"cell": {"a": 4.97, "b": 8.792, "c": 8.843, "beta": 92.13}, "sites": [["Mn", "4a", 0, 0, 0], ["Cr", "4e", 0, 0.3464, 0.25], ["Te", "4e", 0, 0.679, 0.25], ["O", "8f", 0.1616, 0.4867, 0.8696], ["O", "8f", 0.1741, 0.1627, 0.8718], ["O", "8f", 0.1867, 0.1862, 0.3654]], "relaxed_in": "r²SCAN+U (U = 1.7 eV on Mn and 1 eV on Cr)", "starting_structure": "a calculated one from the Alexandria database"}, "values": {"gap_slope_with_pressure_meV_per_GPa": 32.9, "gap_slope_with_log_volume_eV": -4.66, "least_direct_gap_slope_with_log_volume_eV": null, "log_moment_slope_with_log_volume": 0.28, "hydrostatic_bulk_modulus_GPa": 142}, "ground_state": {"method": "r²SCAN+U", "program": "dft", "energy_above_hull_meV_per_atom": 78, "band_gap_eV": 0.21, "band_gap_with_spin_orbit_eV": 0.2, "magnetic_order": "ferromagnetic", "kind_of_order_is_decided_in_this_method": false}, "notes_on_the_results": {"notes": ["With 1% less and more volume (steps of 0.01 in ln V), and the shape and atoms relaxed, in the same magnetic order, the pressure changes by +1.48 and −1.35 GPa, which is a bulk modulus of 142 GPa. Each 1% of volume changes a by 0.23%, b by 0.19% and c by 0.58%, and the angles too.", "The r²SCAN+U gap changes by +47 meV when squeezed and by −46 meV when stretched, so dE/d ln V is −4.66 eV and dE/dP is 32.9 meV per GPa.", "The least direct gap changes by +22 meV when squeezed and by −35 meV when stretched. Those make no single slope. The squeezed side alone gives a dE/d ln V of −2.15 eV and the stretched side −3.49, and neither counts as a result.", "The integral of the spin density's size, which is 0.82 μB per atom, changes by −0.27% when squeezed and by +0.28% when stretched, so d ln m/d ln V is 0.28. The net moment doesn't change.", "The remaining notes are on the crystal's structure and ground state.", "The crystal's relaxation began in space group P-31c with 18 atoms in the primitive cell, and didn't keep that symmetry.", "The magnetic order is undecided, since the lowest states are too close to rank with confidence.", "The gap depends on the order: in r²SCAN+U and on the same k-points, another state, with opposed spins and no net moment, has a gap that is 0.14 eV wider."]}, "run_times": {"this_property": ["r²SCAN+U relaxation in a fixed cell, 7 runs (36 atoms, 108 k-points, spin-polarised): from 41 s (1 step) to 2.7 min (6 steps) on 16 vCPUs (AMD EPYC), summing to 13 min.", "r²SCAN+U single point, 3 runs (18 atoms, 245 k-points, spin-polarised): 22 to 23 s each on 16 vCPUs (AMD EPYC), summing to 68 s.", "r²SCAN+U single point with band energies, 3 runs (18 atoms, 245 k-points, spin-polarised): from 21 s to 39 s (both of those: bands at 194 k-points) on 16 vCPUs (AMD EPYC), summing to 98 s.", "Together these used 4.1 vCPU-hours."]}}